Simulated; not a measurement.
{"formula": "Cd2Os2O7", "space_group": "Fd-3m", "property": "refractive index and optical absorption", "method": {"name": "r²SCAN by independent particles, moved to HSE06's gap, without excitons, local fields, phonons or spin–orbit coupling", "program": "dft", "known_error": "We have no test on magnets, and in our tests on 54 other crystals with direct gaps over 1.2 eV, it missed the refractive index measured below the gap by 3% on average."}, "notes": ["Spin–orbit coupling, which is left out, may change the gap and this spectrum.", "The onsets share the error of HSE06's gap. In our one test on a magnet of a 4d or 5d metal HSE06's gap was about 2 eV wider than the measured one, and in 44 magnetic insulators of 3d metals it missed by 0.7 eV on average.", "The remaining notes are on the crystal's structure and ground state.", "With spin–orbit coupling a gap in r²SCAN is usually too narrow, so it needn't be nearer the real one than the gap without.", "The magnetic orders were compared without spin–orbit coupling, which is strong on Os, and can change which is lowest.", "r²SCAN can choose the wrong magnetic order, or give one to a crystal that really has none."], "caution": "Some of these results are doubtful; see the notes after them.", "values": {"refractive_index_at_long_wavelengths": 3.07, "electronic_permittivity": 9.45, "refractive_index_at_589_nm": 4.29, "abbe_number": null, "onset_of_direct_absorption_at_1_per_μm_eV": 1.88, "onset_above_band_gap_eV": 0.3, "onset_of_direct_absorption_at_10_per_μm_eV": 1.98, "direct_absorption_at_589_nm_per_μm": 14, "efficiency_of_an_ideal_solar_cell_0.5_μm_thick_by_direct_absorption_percent": 20.8}, "structure": {"origin_choice": 2, "cell": {"a": 10.196}, "sites": [["Cd", "16c", 0, 0, 0], ["Os", "16d", 0.5, 0.5, 0.5], ["O", "8a", 0.125, 0.125, 0.125], ["O", "48f", 0.4309, 0.125, 0.125]], "relaxed_in": "r²SCAN", "starting_structure": "a calculated one from the Materials Project"}, "ground_state": {"method": "r²SCAN", "program": "dft", "energy_above_hull_meV_per_atom": 0, "magnetic_order": "antiferromagnetic"}, "notes_on_the_results": {"notes": ["Every transition is moved up by 1.19 eV, which makes the least direct gap 1.67 eV, as in HSE06. The band gap in HSE06 is 1.58 eV, and without phonons nothing is absorbed between the two.", "The transition across r²SCAN's least direct gap is forbidden or nearly so: its Kane energy 2|p|²/m is under 0.01 eV. The first transition at that point whose mean Kane energy is 1 eV or more lies 2.31 eV higher.", "The polarisations' onsets lie close together: their spread, from where one reaches 1 per μm to where all do, is 0.04 eV.", "Up to 9 eV, the mean ε₂, smoothed, has peaks of 18 at 2.7 eV, 5.5 at 5.1 eV and 4.1 at 7.0 eV.", "Light of 589 nm lies above the direct gap, so the index there is the real part of a complex one, which we haven't tested and which can change fast with the wavelength. The mean index rises by 0.1411 from 656 to 486 nm, for an Abbe number of 23.4, which doesn't count, since the crystal absorbs at or near those wavelengths.", "Sunlight (AM1.5G) offers 26.2 mA/cm² above the band gap of 1.58 eV, of which a film 500 nm thick on a mirror, with no reflection at its front, absorbs 17.8 by direct transitions. With only the radiative loss of a perfect absorber with that gap, a film's efficiency would be 20.8%. That is as uncertain as the absorption near the edge.", "The shift exceeds the gap that it corrects, so the strength of the absorption near the edge is uncertain. Where that absorption is strong, the index is uncertain too, even at long wavelengths. In a magnet one shift for all transitions is crude, and those within an ion's own shell, which colour many such crystals, are missing. Its magnetic order, with its orbitals, has less symmetry than the given structure, and so adds to any difference between polarisations. Domains, or warmth, would average that part out. If p, d or f levels of Os form a band edge, spin–orbit coupling mixes them, which can brighten a weak or forbidden transition, though not one that parity forbids.", "The order of its spins splits polarisations that the given structure makes alike, so the spread of the onsets is unsure, and the birefringence may owe something to that order.", "HSE06 can hold up moments and open a false gap in a compound of a 4d or 5d metal that is really a metal, as many ruthenates and molybdates are.", "The remaining notes are on the crystal's structure and ground state.", "In its magnetic order, a distortion shifts atoms by up to 0.07 Å, which is averaged out in the structure that is given.", "The ground state's band edges weren't searched for again with spin–orbit coupling, so its gap with that may be too wide.", "Without a U, the gap in r²SCAN of a compound with moments on an open d shell can be several times too narrow."]}, "run_times": {"this_property": ["HSE06 single point with band energies (44 atoms, 18 k-points, bands at 6 k-points, spin-polarised): 2.4 min on 32 vCPUs (AMD EPYC).", "r²SCAN single point with independent-particle optics, 2 runs (44 atoms, 72 k-points, spin-polarised): 2.5 min (1 k-point for the optics, 90 empty bands) and 56 min (160 empty bands) on 16 vCPUs (AMD EPYC).", "Together these used 17 vCPU-hours."]}}